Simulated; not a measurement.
{"formula": "Rb2Co2NpS4", "space_group": "C2/m", "property": "magnetic ground state among collinear orders", "method": {"name": "r²SCAN", "program": "dft", "known_error": "On compounds of Ce, Yb and the actinides in our tests, it told rightly whether a magnet has a net moment or is an antiferromagnet in 29 of 41, and gave moments to 30 of 43 that have no magnetic order."}, "notes": ["The moments are spins alone, and a site's is that within a sphere whose radius is about 0.4 of its atom's shortest bond.", "A label such as S1 counts that element's sites, in the structure's order.", "The values with spin–orbit coupling rest on a further run, with no atom moved and the spins started along c. All the others leave it out. A small change in an actinide's spin doesn't show that the coupling matters little.", "A partly filled 5f shell has several states in r²SCAN, and a calculation can end in one that is up to 0.1 eV per atom above the lowest, with another gap and another ranking of the magnetic orders. In our tests, r²SCAN's volumes for metals with moments on uranium, plutonium or americium ran from 6% too small to 15% too large.", "The moments on neptunium are the spins alone, without the orbital moment, which opposes the spin and is usually as large or larger. The real moments on neptunium, and their order, may be quite different, and in many such metals they vanish.", "The fillings of the 5f orbitals in these states weren't compared, so some of the difference between them may not be a coupling of the spins.", "r²SCAN can give a metal moments that are too large, or that the real one lacks, and can choose the wrong order.", "r²SCAN puts the magnetic metals Cr, Fe and Co too low in energy beside many of their compounds, so this crystal's energy above the hull may be too high."], "caution": "Some of these results are doubtful; see the notes after them.", "structure": {"cell": {"a": 14.636, "b": 3.962, "c": 7.845, "beta": 109.15}, "sites": [["Rb", "4i", 0.1317, 0, 0.5518], ["Co", "4i", 0.3144, 0, 0.0034], ["Np", "2a", 0, 0, 0], ["S", "4i", 0.2022, 0, 0.1617], ["S", "4i", 0.4715, 0, 0.2229]], "relaxed_in": "r²SCAN", "starting_structure": "a calculated one from the Alexandria database"}, "values": {"magnetic_order": "ferrimagnetic", "kind_of_order_is_decided_in_this_method": false, "net_moment_μB_per_formula_unit": 1.0, "magnetisation_T": 0.054, "site_moments_μB": {"Co": 2.08, "Np": -3.44, "S1": 0.13, "S2": 0.06}, "spin_polarisation_at_fermi_level_percent": -100, "whole_band_gap_of_the_insulating_spin_eV": 2.13, "with_spin_orbit": {"sizes_of_spin_moments_μB": {"Co": 2.06, "Np": 3.26}, "net_spin_moment_μB_per_formula_unit": 1.12}, "without_it_on_the_same_k_points": {"sizes_of_spin_moments_μB": {"Co": 2.08, "Np": 3.44}, "net_spin_moment_μB_per_formula_unit": 1.0}, "list_of_orders": [{"order": "spins opposed in none of the Co–Co pairs at 2.60 Å, all of the Co–Np pairs at 3.34 Å, all at 4.44 Å and none at 7.64 Å", "energy_meV_per_magnetic_atom": -61}, {"order": "the ground state's order (spins opposed in none of the Co–Co pairs at 2.60 Å, all of the Co–Np pairs at 3.34 Å, all at 4.44 Å and all at 7.64 Å)", "energy_meV_per_magnetic_atom": -60}, {"order": "spins opposed in half of the Co–Co pairs at 2.60 Å, half of the Co–Np pairs at 3.34 Å, all at 4.44 Å and half at 7.64 Å", "energy_meV_per_magnetic_atom": -51}, {"order": "spins opposed in all of the Co–Co pairs at 2.60 Å, all of the Co–Np pairs at 3.34 Å, none at 4.44 Å and all at 7.64 Å", "energy_meV_per_magnetic_atom": -43}, {"order": "parallel spins", "energy_meV_per_magnetic_atom": 0}]}, "ground_state": {"method": "r²SCAN", "program": "dft", "energy_above_hull_meV_per_atom": 30}, "notes_on_the_results": {"notes": ["By their coarse meshes of k-points, the list's energies can be several meV off.", "The polarisation is averaged over about 0.1 eV, and is negative since it favours the minority spin.", "The magnetic order is undecided, since the lowest states are too close to rank with confidence. One of them has opposed spins and no net moment, and the values are for another. Spins are parallel out to 2.72 Å, and opposed in all of the Co–Np pairs at 3.37 Å and in none of the Co–Co pairs at 3.96 Å.", "This is the lowest state found from 13 collinear starts. The list's distances and energies, per Co or Np atom, are from rougher runs with fewer k-points, on the structure relaxed from parallel spins. With the two compared states relaxed and with the full k-points, this state lies 94 meV per Co or Np atom below parallel spins. The order that is lowest in the list ends 0.1 meV per Co or Np atom above this one. The list leaves out further states, from −43 up.", "It is a half-metal, with its gap in the majority spin. DFT can miss strong correlation in the 5f bands of neptunium, so the real states at the Fermi level may be quite different."]}}